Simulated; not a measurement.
{"title": "CH₃* + H* → CH₄(g), at two bonded surface atoms (In–CH₃ and As–H) on GaAs(110)", "sort": "recombinative desorption", "process": "epitaxy on GaAs from the vapour, or its doping, pretreatment or contamination", "equation": "CH₃* + H* → CH₄(g)", "surface": "GaAs(110): unreconstructed, and the face of cleavage rather than the usual one of growth. It is clean but for the reacting site. The site is two bonded surface atoms (In and As), of which the first bears CH₃ and the second H. In the equation, * marks a group on the surface.", "series": [{"series": "recombinative desorption, as the site's atoms change (reaction: CH₃* + H* → CH₄(g); crystal: GaAs; face: (110); cover of the other sites: none; site: two bonded surface atoms)", "what_changes": "the site's atoms", "here": "at two bonded surface atoms (In–CH₃ and As–H)"}, {"series": "recombinative desorption, as the reaction changes (crystal: GaAs; face: (110); cover of the other sites: none; site: two bonded surface atoms; site's atoms: In and As)", "what_changes": "the reaction", "here": "CH₃* + H* → CH₄(g), at two bonded surface atoms (In–CH₃ and As–H)"}], "method": {"slab": "The slab has 5 atomic layers, and was built at the bulk's r²SCAN+rVV10 lattice constants. Its lowest layer is held, as is the underside's ending of H. The top's reconstruction and cover were chosen, and weren't tested against others. For this record DFT relaxed all but the 24 held atoms of the slab's 77 (Ga₂₉InAs₃₀CH₁₆), in a periodic cell of 11.98 by 11.30 Å at 90° (1.35 nm²) that is 25 Å high.", "dft": "Plane-wave PAW DFT in our DFT code, with a cutoff of 510 eV (around which the plane waves fade out), a 2×2 mesh of k-points shifted from Γ by 0.5 and 0.5 of a step, Gaussian smearing of 0.02 eV and a dipole correction. Each gas is one molecule in a box, at the same cutoff. Structures were converged on r²SCAN+rVV10's own forces, to 0.03 eV/Å unless a doubt says otherwise, by our optimiser, in which a learned potential only chooses the next point. Each energy is then a single point with a search for lower electronic states, magnetic ones included. The values in HSE06-D3(BJ), rev-vdW-DF2, RPBE and ωB97M-V are such single points on r²SCAN+rVV10's structures, and not those methods' own minima or saddles. RPBE has no dispersion term, so can put a state that dispersion binds, as it does a large adsorbed molecule, far too high.", "search": "Paths were searched with the potential PET-MAD (PET-MAD-S 1.6, learned from r²SCAN without spin), with D3(BJ) added. From 1 choice of reacting atoms it relaxed 96 poses with the bonds half made, tried to climb from 2 of them to saddles, and drove the bonds from 10 other starts, and found 7 paths, repeats included. 2 of the lowest paths were then tried in DFT. The record gives one that runs downhill from the gas if there is one, and otherwise the lowest, preferring those without side reactions. Each saddle has a negative curvature in DFT, and was followed down on both sides. A lower path, or another reaction altogether, may exist.", "zero_point_terms": "They are harmonic, from the vibrations of 11 atoms at and around the reacting bonds, with all the others held. Each is for r²SCAN+rVV10's own states, and needn't suit a method whose value is between others.", "warnings": "The optimiser's points go through the program's interface for dynamics, which can warn of a trajectory's energy whenever the search jumps to an unrelated structure. A real change of electronic state at a given structure shows against its single point, and is then listed as a doubt."}, "known_errors": ["This sort of step missed our check against measurements. Against 6 measured barriers to the desorption of H₂ from Si, Ge and diamond, and of HCl and HBr from Ge, with zero-point terms added and the lowest of our mechanisms for each, r²SCAN+rVV10 was off by 0.33 eV on average (15% of their mean size), and too high in 4. On the same structures the error was 0.34 eV (15%) in HSE06-D3(BJ), 0.43 eV (19%) in rev-vdW-DF2, 0.49 eV (21%) in RPBE. Of 8 differences over 0.3 eV between those cases, r²SCAN+rVV10 had the right sign in 8, and was off by 0.63 eV (39%) on average. Most of the references rest on desorption peaks with an assumed prefactor, and are uncertain by about 15%. The largest misses, on diamond, are each for one mechanism. ", "In 94 random steps of this kind, a second search with two to four times the tries found a path more than 0.1 eV lower, or one with no barrier, in 6, where barriers averaged 1.0 eV. Six slower ones hadn't ended, and neither search can find a mechanism that wasn't among its routes.", "On our structures, mostly of non-metals, VASP's single points repeated 133 of r²SCAN+rVV10's barriers to 0.008 eV on average (1% of their mean size), and 159 reaction energies to 0.012 eV (1%). A finer k-mesh moved such values by under 0.01 eV on average (under 1%), and by 0.17 eV at most.", "Energies are electronic ones, extrapolated to no smearing, with no zero-point, thermal or entropy terms and no spin–orbit coupling. They hold for this slab and coverage, and the slab's size wasn't varied for this case."], "doubts": ["Some of these results are doubtful; see the notes after them."], "reacting_bonds": {"site_and_mechanism": "the two groups join and leave", "bonds_to_form": ["C74–H73"], "bonds_to_break": ["In5–C74", "As2–H73"]}, "outcome": "One saddle was found on the path.", "values": [{"quantity": "barrier", "definition": "The energy of the saddle less that of the surface before the step. The path itself starts 0.47 eV above the latter, and no barrier between those two was calculated.", "eV": {"r²SCAN+rVV10": 1.57, "HSE06-D3(BJ)": 1.65, "rev-vdW-DF2": 1.48, "RPBE": 1.52, "ωB97M-V": 1.85}, "agreement": "The slab's 4 methods with dispersion span 0.37 eV, or 24% of r²SCAN+rVV10's value.", "zero_point_term_to_add_eV": {"r²SCAN+rVV10": -0.08}}, {"quantity": "reverse barrier", "definition": "The energy of the saddle less that of the path's end.", "eV": {"r²SCAN+rVV10": 2.17, "HSE06-D3(BJ)": 2.23, "rev-vdW-DF2": 2.12, "RPBE": 2.24, "ωB97M-V": 2.39}, "agreement": "The slab's 4 methods with dispersion span 0.27 eV, or 12% of r²SCAN+rVV10's value.", "zero_point_term_to_add_eV": {"r²SCAN+rVV10": -0.15}}, {"quantity": "reaction energy", "definition": "The energy of the products apart less that of the surface before the step. It's negative where the step releases energy. The surface after is the lowest of 2 relaxed forms.", "eV": {"r²SCAN+rVV10": -0.4, "HSE06-D3(BJ)": -0.34, "rev-vdW-DF2": -0.5, "RPBE": -0.85, "ωB97M-V": -0.31}, "agreement": "The slab's 4 methods with dispersion agree on the sign, and span 0.19 eV, or 48% of r²SCAN+rVV10's value. RPBE, without dispersion, has the same sign as r²SCAN+rVV10.", "zero_point_term_to_add_eV": {"r²SCAN+rVV10": 0.04}}, {"quantity": "reaction energy before anything leaves", "definition": "The energy of the path's end less that of the surface before the step.", "eV": {"r²SCAN+rVV10": -0.6, "HSE06-D3(BJ)": -0.58, "rev-vdW-DF2": -0.65, "RPBE": -0.72, "ωB97M-V": -0.54}, "agreement": "The slab's 4 methods with dispersion agree on the sign, and span 0.11 eV, or 18% of r²SCAN+rVV10's value. RPBE, without dispersion, has the same sign as r²SCAN+rVV10.", "zero_point_term_to_add_eV": {"r²SCAN+rVV10": 0.07}}, {"quantity": "desorption energy of what leaves", "definition": "The energy of the products apart less that of the path's end. It includes the surface's relaxation afterwards, and no barrier to it was searched for.", "eV": {"r²SCAN+rVV10": 0.21, "HSE06-D3(BJ)": 0.24, "rev-vdW-DF2": 0.14, "RPBE": -0.13, "ωB97M-V": 0.23}, "agreement": "The slab's 4 methods with dispersion agree on the sign, and span 0.10 eV, or 48% of r²SCAN+rVV10's value. RPBE, without dispersion, has the opposite sign to r²SCAN+rVV10.", "zero_point_term_to_add_eV": {"r²SCAN+rVV10": -0.03}}], "rate_constants": {"about": "log₁₀ of rates in s⁻¹ over one saddle at one site, by harmonic transition-state theory. Each takes its method's energies, and r²SCAN+rVV10's quantum vibrations of the atoms that the zero-point terms cover, with those under 50 cm⁻¹ raised to that. The spread is that of the methods with dispersion. It isn't the whole error, since tunnelling, other paths, anharmonic motion and the other atoms' entropy are left out. None is given where a barrier is too low for the theory, or from a molecule that the method binds by under 3kT. They haven't been checked against measurements, and aren't rates of growth or etching.", "tables": [{"of": "From the surface before the step over the saddle.", "rates": [{"celsius": 400, "log10_per_second": {"r²SCAN+rVV10": 1.6, "HSE06-D3(BJ)": 1.0, "rev-vdW-DF2": 2.2, "RPBE": 1.9, "ωB97M-V": -0.6}, "spread_in_decades": 2.8}, {"celsius": 550, "log10_per_second": {"r²SCAN+rVV10": 3.6, "HSE06-D3(BJ)": 3.2, "rev-vdW-DF2": 4.2, "RPBE": 3.9, "ωB97M-V": 1.9}, "spread_in_decades": 2.3}, {"celsius": 700, "log10_per_second": {"r²SCAN+rVV10": 5.1, "HSE06-D3(BJ)": 4.7, "rev-vdW-DF2": 5.5, "RPBE": 5.3, "ωB97M-V": 3.6}, "spread_in_decades": 1.9}]}, {"of": "Backwards from the path's end over the saddle. The molecule can desorb instead, so this doesn't rank gases by how readily they react.", "rates": [{"celsius": 400, "log10_per_second": {"r²SCAN+rVV10": -4.2, "HSE06-D3(BJ)": -4.6, "rev-vdW-DF2": null, "RPBE": null, "ωB97M-V": -5.8}}]}]}, "states": {"about": "All of these are r²SCAN+rVV10's, unless a key names another method. An atom's number is its place in the cell, and a bonded neighbour is any atom within about 1.3 times the sum of the covalent radii, which at a saddle can be a mere contact. Energies count from the surface before the step, with any arriving gas far away. An imaginary wavenumber is from DFT's curvature along a direction that the optimiser's model gave, so its size is a lower limit. Stiff vibrations are the harmonic ones above 1300 cm⁻¹, of the atoms around the reacting bonds alone. A slab's gap and edges are those of the whole thin slab at its k-points, surface states and underside included, so they aren't the material's own. Those points omit Γ, so they can overstate even the slab's gap, and serve only to compare states. Where a molecule has no bound empty level, its LUMO is a state of its box. The dipole is the whole cell's, and is positive where its positive end is on top.", "in_order": [{"state": "the surface before the step", "is": "a minimum", "energy_eV": 0.0, "lengths_Å": {"C74–H73": 4.4, "In5–C74": 2.17, "As2–H73": 1.51}, "stiff_vibrations_per_cm": [1443, 1448, 2181, 3037, 3132, 3140], "bonded_neighbours_Å": {"As2": "H73 1.51, Ga4 2.41, Ga14 2.46, In5 2.73", "In5": "C74 2.17, As3 2.62, As17 2.66, As2 2.73", "H73": "As2 1.51", "C74": "H75 1.09, H77 1.09, H76 1.09, In5 2.17"}, "bader_charges_e": {"As2": -0.32, "In5": 0.97, "H73": -0.22, "C74": -0.36}, "gap_eV": {"r²SCAN+rVV10": 1.79, "HSE06-D3(BJ)": 2.18}, "band_edges_from_the_vacuum_eV": {"r²SCAN+rVV10": {"highest_filled": -5.34, "lowest_empty": -3.55}, "HSE06-D3(BJ)": {"highest_filled": -5.53, "lowest_empty": -3.35}}, "dipole_e_Å": -0.02}, {"state": "the path's start", "is": "a minimum", "energy_eV": 0.47, "lengths_Å": {"C74–H73": 3.58, "In5–C74": 2.16, "As2–H73": 1.54}}, {"state": "the saddle", "is": "a saddle", "energy_eV": 1.57, "lengths_Å": {"C74–H73": 1.63, "In5–C74": 2.33, "As2–H73": 1.8}, "angles_deg": {"In5–C74–H73": 54, "As2–H73–C74": 169}, "imaginary_wavenumber_per_cm": 1170, "stiff_vibrations_per_cm": [1375, 1432, 1458, 2995, 3084, 3142], "bonded_neighbours_Å": {"As2": "H73 1.80, Ga4 2.40, Ga14 2.47, In5 2.93", "In5": "H73 1.91, C74 2.33, As3 2.56, As17 2.57, As2 2.93", "H73": "As2 1.80, In5 1.91", "C74": "H76 1.09, H75 1.09, H77 1.10, In5 2.33"}, "bader_charges_e": {"As2": -0.59, "In5": 0.92, "H73": 0.02, "C74": -0.38}, "gap_eV": {"r²SCAN+rVV10": 1.79, "HSE06-D3(BJ)": 2.18}, "dipole_e_Å": -0.02}, {"state": "the path's end", "is": "a minimum", "energy_eV": -0.6, "lengths_Å": {"C74–H73": 1.09, "In5–C74": 3.18, "As2–H73": 3.42}, "stiff_vibrations_per_cm": [1320, 1329, 1547, 1554, 3008, 3103, 3126, 3142], "bonded_neighbours_Å": {"As2": "Ga4 2.40, Ga14 2.47, In5 2.58", "In5": "As3 2.58, As2 2.58, As17 2.59", "H73": "C74 1.09", "C74": "H76 1.09, H75 1.09, H73 1.09, H77 1.09"}, "bader_charges_e": {"As2": -0.65, "In5": 0.79, "H73": -0.01, "C74": -0.03}, "gap_eV": {"r²SCAN+rVV10": 1.77, "HSE06-D3(BJ)": 2.15}, "dipole_e_Å": 0.02}, {"state": "the surface after the step", "is": "a minimum", "bonded_neighbours_Å": {"As2": "Ga4 2.40, Ga14 2.47, In5 2.58", "In5": "As2 2.58, As3 2.58, As17 2.58"}, "bader_charges_e": {"As2": -0.65, "In5": 0.75}, "gap_eV": {"r²SCAN+rVV10": 1.76, "HSE06-D3(BJ)": 2.14}, "band_edges_from_the_vacuum_eV": {"r²SCAN+rVV10": {"highest_filled": -5.44, "lowest_empty": -3.68}, "HSE06-D3(BJ)": {"highest_filled": -5.61, "lowest_empty": -3.48}}, "dipole_e_Å": -0.09}, {"state": "the leaving gas", "is": "a molecule of CH₄", "lengths_Å": {"C74–H73": 1.09}, "bonded_neighbours_Å": {"H73": "C74 1.09", "C74": "H76 1.09, H75 1.09, H77 1.09, H73 1.09"}, "bader_charges_e": {"H73": -0.01, "C74": 0.02}, "homo_lumo_gap_eV": {"r²SCAN+rVV10": 9.74, "HSE06-D3(BJ)": 10.18}}]}, "structures": {"about": "Positions in Å of the reacting groups and the atoms that hold them, with the vacuum along +z. The slab is periodic in its plane, so two bonded atoms may be printed a cell apart. The minima and saddles are r²SCAN+rVV10's.", "the path's start": "As2 3.93 1.22 15.35; As3 8.11 1.03 15.57; Ga4 1.87 2.33 14.79; In5 6.42 2.99 15.60; Ga14 3.95 -0.11 13.27; As17 6.03 4.19 13.27; H73 4.59 2.30 14.46; C74 5.76 3.94 17.42; H75 4.75 4.31 17.29; H76 5.80 3.20 18.22; H77 6.42 4.78 17.65", "the saddle": "As2 3.81 0.99 15.58; As3 8.13 0.97 15.57; Ga4 1.93 2.29 14.84; In5 6.21 2.61 15.16; Ga14 4.02 -0.02 13.34; As17 5.97 4.22 13.18; H73 4.65 2.42 16.26; C74 5.43 3.55 17.15; H75 4.44 4.01 17.22; H76 5.62 2.91 18.00; H77 6.15 4.37 17.14", "the path's end": "As2 3.84 1.02 15.56; As3 8.13 1.02 15.56; Ga4 1.97 2.32 14.83; In5 5.99 2.34 15.00; Ga14 3.97 -0.07 13.35; As17 5.99 4.22 13.22; H73 5.00 3.57 17.51; C74 5.98 4.01 17.71; H75 5.85 4.81 18.44; H76 6.66 3.26 18.11; H77 6.40 4.46 16.81"}, "notes_on_the_results": {"doubts": ["The path's start lies 0.47 eV above the surface before the step. No path up to it was converged, so a higher saddle may lie there."]}, "run_times": ["relaxations with the learned potential PET-MAD and D3(BJ) (77 atoms): 21 s on 8 vCPUs (AMD EPYC).", "search for the step's paths with the learned potential PET-MAD and D3(BJ) (77 atoms): 678 s on 16 vCPUs (Intel Xeon).", "r²SCAN+rVV10 relaxation in our DFT code, with the learned potential PET-MAD choosing the steps, 3 runs (72 to 77 atoms): 51 to 185 s each on 16 vCPUs (AMD EPYC, Intel Xeon).", "r²SCAN+rVV10 single point in our DFT code, with a search for lower electronic states, 7 runs (72 to 77 atoms): 107 to 371 s each on 16 vCPUs (AMD EPYC, Intel Xeon).", "r²SCAN+rVV10 search for saddles and their ends in our DFT code, with the learned potential PET-MAD choosing the steps (77 atoms): 2,146 s on 16 vCPUs (Intel Xeon).", "r²SCAN+rVV10 relaxation of a molecule in our DFT code, with the learned potential PET-MAD choosing the steps (5 atoms): 14 s on 8 vCPUs (AMD EPYC).", "r²SCAN+rVV10 single point of a molecule in our DFT code, with a search for lower electronic states (5 atoms): 23 s on 8 vCPUs (AMD EPYC 9755).", "rev-vdW-DF2 single point of a molecule in our DFT code, with a search for lower electronic states (5 atoms): 34 s on 8 vCPUs (Intel Xeon).", "RPBE single point of a molecule in our DFT code, with a search for lower electronic states (5 atoms): 8 s on 8 vCPUs (AMD EPYC).", "HSE06-D3(BJ) single point of a molecule in our DFT code, with a search for lower electronic states (5 atoms): 16 s on 8 vCPUs (AMD EPYC).", "ωB97M-V single point of a molecule in our DFT code, with a search for lower electronic states (5 atoms): 97 s on 8 vCPUs (Intel Xeon).", "rev-vdW-DF2 single point in our DFT code, with a search for lower electronic states (77 atoms): 86 s on 16 vCPUs (AMD EPYC).", "RPBE single point in our DFT code, with a search for lower electronic states (77 atoms): 249 s on 16 vCPUs (Intel Xeon).", "HSE06-D3(BJ) single point in our DFT code, with a search for lower electronic states (77 atoms): 843 s on 16 vCPUs (AMD EPYC).", "ωB97M-V single point in our DFT code, with a search for lower electronic states (77 atoms): 3,175 s on 16 vCPUs (AMD EPYC).", "rev-vdW-DF2 single points on 3 structures in our DFT code, with a search for lower electronic states (77 atoms): 246 s on 16 vCPUs (AMD EPYC).", "RPBE single points on 3 structures in our DFT code, with a search for lower electronic states (77 atoms): 229 s on 16 vCPUs (AMD EPYC).", "HSE06-D3(BJ) single points on 3 structures in our DFT code, with a search for lower electronic states (77 atoms): 1,953 s on 16 vCPUs (AMD EPYC).", "ωB97M-V single points on 3 structures in our DFT code, with a search for lower electronic states (77 atoms): 7,255 s on 16 vCPUs (AMD EPYC).", "r²SCAN+rVV10 force constants by finite differences in our DFT code, 4 runs (72 to 77 atoms): 568 to 2,089 s each on 16 vCPUs (AMD EPYC, Intel Xeon).", "r²SCAN+rVV10 force constants by finite differences in our DFT code (5 atoms): 170 s on 8 vCPUs (Intel Xeon)."]}